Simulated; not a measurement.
{"formula": "GaAlAs2", "space_group": "P-4m2", "property": "a dopant's or impurity's charge states, levels and formation energy", "of": {"defect": "V on Ga's site"}, "series": ["Guests on Ga's site in GaAlAs2 (P-4m2)", "V on Ga's site in different crystals"], "results": {"r²SCAN": {"method": {"name": "r²SCAN supercell at one k-point, searched from several starting structures in PBEsol, corrected for its size, and set against HSE06's band edges, with the energies of the states that are stable or nearly so from a larger supercell of 96 atoms at four k-points", "program": "VASP 6.6.1 for the supercells and the alignment of the band edges, and our DFT code for the host's permittivities, gap in HSE06 and competing phases, with our own scripts for the search, the relaxations and the size correction", "known_error": "As it's run here, against 45 measured levels of 3d metals on a site (19 in Si or Ge), this method was 0.21 eV off on average, or 17% of the gap (101% at worst), and mostly too high, where guessing mid-gap is 24% off. Any that it didn't find in the gap (8) count as at its edge. That missed our pass mark, since it often mistook the change from one guest to another. As it's run here, 30 levels of 3d metals were 0.19 eV from measured ones on average, or 22% of their mean depth, and mostly too high. Any that it didn't find in the gap (1) count as at its edge. The tests of the method as it's run here weren't blind: the calculation, and our rules for which values count, were refined after results on those cases had been seen, though nothing was fitted to them. With earlier builds and no larger supercell, a blind test passed our mark on 28 levels of Ti to Cu, nearly all in tetrahedral semiconductors, whose depths were 0.18 eV from measured ones on average (21% of the mean depth), though both in gaps of over 3.5 eV were 0.8 eV too high. Formation energies were checked only for 8 interstitial 3d metals in Si, and were 0.43 eV (16%) from measured ones on average, and mostly too low.", "formation_energies": "They are VASP's, all lowered by 0.03 eV, which is our DFT code's difference from it on single points at a charge of 0, each with its own elements. That is because VASP's PAW files here are lighter."}, "values": {"host_band_gap_in_HSE06_eV": 1.85, "stable_charges": [0, -1], "transition_levels": [{"charges": "0/-1", "above_valence_band_eV": 1.57, "below_conduction_band_eV": 0.27}], "formation_energy_with_fermi_level_at_valence_band_top_eV": {"+2": 1.66, "+1": 1.27, "0": 1.21, "-1": 2.78, "-2": 5.19}, "formation_energy_with_fermi_level_in_mid_gap_eV": 1.21, "growth_for_these_energies": {"favours_the_defect": "most", "chemical_potentials_from_elements_at_0_K_eV": {"V": -1.33, "Ga": -0.9}, "in_equilibrium_with": ["solid GaAs from the Materials Project", "solid VAs from the Materials Project"]}, "unpaired_electrons": {"0": 2, "-1": 3}}, "bader_charges": {"method": "Bader's partition of r²SCAN's density in our DFT code, on VASP's structures and spins, in units of e. They are usually much smaller than formal charges.", "by_the_cell's_charge": {"0": {"guest": 1.24, "atom_that_it_replaces": 0.79, "nearest_neighbours": [{"element": "As", "count": 4, "mean_charge": -1.56, "in_the_perfect_crystal": -1.45}]}, "−1": {"guest": 1.12, "atom_that_it_replaces": 0.79, "nearest_neighbours": [{"element": "As", "count": 4, "mean_charge": -1.63, "in_the_perfect_crystal": -1.45}]}}}, "second_code": {"method": "Our DFT code repeated the stable states in r²SCAN as single points on VASP's structures and spins, with its own PAW files and its own energies of the elements. It then searched each for a lower electronic state, with the spin free and the atoms held. The structures, the band edges, any change in a larger supercell and any hydrogen-like estimate are taken from the first calculation, so those aren't checked.", "levels_above_valence_band": {"(0/−1)": {"VASP_eV": 1.57, "dft_eV": 1.57, "difference_as_percent_of_the_gap": 0.1}}, "formation_energy_from_the_elements_in_mid_gap": {"VASP_eV": 0.81, "dft_eV": 0.79, "difference_as_percent": -3.4}, "search_by_charge": {"0": "It found no state more than 0.05 eV lower.", "−1": "It found no state more than 0.05 eV lower."}}}, "HSE06": {"method": {"name": "HSE06 supercell at one k-point, with the atoms relaxed from where r²SCAN left them after a search in PBEsol, and corrected for its size, with r²SCAN's changes of energy in a larger supercell of 96 atoms at four k-points", "program": "Our DFT code, after the semilocal runs in VASP 6.6.1, with our own scripts for the search, the relaxations and the size correction", "known_error": "As it's run here, against 45 measured levels of 3d metals on a site (19 in Si or Ge), this method was 0.18 eV off on average, or 16% of the gap (101% at worst), where guessing mid-gap is 24% off. Any that it didn't find in the gap (7) count as at its edge. That missed our pass mark, since it often mistook the change from one guest to another. As it's run here, 30 levels of 3d metals were 0.18 eV from measured ones on average, or 21% of their mean depth. Any that it didn't find in the gap (5) count as at its edge. The tests of the method as it's run here weren't blind: the calculation, and our rules for which values count, were refined after results on those cases had been seen, though nothing was fitted to them."}, "values": {"host_band_gap_eV": 1.85, "stable_charges": [0, -1], "transition_levels": [{"charges": "0/-1", "above_valence_band_eV": 1.42, "below_conduction_band_eV": 0.42}], "capture_of_a_carrier": {"check_of_the_relaxation_energy": {"method": "r²SCAN in VASP, on its own structures, corrected for each cell's size", "in_the_first_supercell_at_one_k_point_eV": 0.14, "in_96_atoms_with_four_k_points_eV": 0.16}, "charge_before": -1, "captures": "hole", "zero_phonon_line_eV": 1.42, "relaxation_energy_eV": 0.18, "mean_phonon_energy_meV": 29, "huang_rhys_factor": 6.4, "classical_barrier_to_nonradiative_capture_eV": 2.12, "emission_peak_if_radiative_eV": 1.24, "emission_width_at_300_K_eV": 0.24}}}, "DD-RSH-CAM": {"method": {"name": "DD-RSH-CAM supercell at one k-point, with the atoms relaxed from where r²SCAN left them after a search in PBEsol, and corrected for its size, with r²SCAN's changes of energy in a larger supercell of 96 atoms at four k-points", "program": "Our DFT code, after the semilocal runs in VASP 6.6.1, with our own scripts for the search, the relaxations and the size correction", "known_error": "As it's run here, against 42 measured levels of 3d metals on a site (19 in Si or Ge), this method was 0.23 eV off on average, or 19% of the gap (89% at worst), where guessing mid-gap is 24% off. Any that it didn't find in the gap (7) count as at its edge. That missed our pass mark, since it often mistook the change from one guest to another. It gave no value for 3 more. As it's run here, 27 levels of 3d metals were 0.44 eV from measured ones on average, or 51% of their mean depth. We count that as a miss. Any that it didn't find in the gap (7) count as at its edge. It gave no value for 3 more, which may be the harder ones. The tests of the method as it's run here weren't blind: the calculation, and our rules for which values count, were refined after results on those cases had been seen, though nothing was fitted to them."}, "values": {"host_band_gap_eV": 2.01, "stable_charges": [0, -1], "transition_levels": [{"charges": "0/-1", "above_valence_band_eV": 1.3, "below_conduction_band_eV": 0.71}], "capture_of_a_carrier": {"check_of_the_relaxation_energy": {"method": "r²SCAN in VASP, on its own structures, corrected for each cell's size", "in_the_first_supercell_at_one_k_point_eV": 0.14, "in_96_atoms_with_four_k_points_eV": 0.16}, "charge_before": -1, "captures": "hole", "zero_phonon_line_eV": 1.3, "relaxation_energy_eV": 0.23, "mean_phonon_energy_meV": 28, "huang_rhys_factor": 8.2, "classical_barrier_to_nonradiative_capture_eV": 1.29, "emission_peak_if_radiative_eV": 1.08, "emission_width_at_300_K_eV": 0.27}}}}, "formation_energy_from_the_elements_in_mid_gap": {"about": "The guest comes from its element at 0 K, and any atom that it replaces returns to its own, so no compound limits their chemical potentials. The Fermi level is in the middle of HSE06's gap, and each method has its own lowest charge there. The elements have r²SCAN's structures and magnetic orders in each method, but for weak moments and moves worth under 0.05 eV, and any change that r²SCAN found in a larger supercell is added in each. Unless it's noted otherwise, the r²SCAN and rev-vdW-DF2 values are VASP's, shifted by our DFT code's difference from it on single points in r²SCAN. The HSE06 value comes from the same code and supercells as its levels, with no dispersion forces. The rev-vdW-DF2 value comes from single points in VASP on r²SCAN's structures and spins, at each charge within 0.5 eV of the lowest in r²SCAN. HSE06's and rev-vdW-DF2's formation energies haven't been checked against measurements. HSE06's value rests on elemental V, and a hybrid is poorly suited to a metal with partly filled d bands.", "r²SCAN": {"program": "VASP, shifted towards our DFT code", "charge": 0, "energy_eV": 0.79}, "HSE06": {"program": "our DFT code", "charge": 0, "energy_eV": 0.3, "by_charge_with_fermi_level_at_valence_band_top_eV": {"0": 0.3, "−1": 1.73}}, "rev-vdW-DF2": {"program": "VASP, shifted towards our DFT code", "charge": 0, "energy_eV": 1.31}, "agreement": {"on_the_sign": "they agree", "spread_eV": 1.01, "spread_as_percent_of_the_mean_size": 126}}, "explaining_quantities": {"about": "These are for the first supercell, and the charges that came out stable, except those whose energy is only an estimate. Each functional relaxes from the last one's structure, and stops once it's predicted to gain under 8 meV more (16 in r²SCAN, after its first step), so distances may be a few hundredths of an Å off its own minimum, or still the last one's. One k-point can split bonds that should be equal, by as much as 6% for a soft centre in a narrow gap, and so a splitting of that size doesn't show a real distortion. A guest's move off its site may be false too. Orbitals are Kohn–Sham ones at the supercell's one k-point, which misses the band edges, and count from that functional's own valence-band top with no correction for the cell's charge, so they aren't transition levels. The nearest atoms needn't all be bonded.", "host_band_edges_on_r²SCAN's_structure_with_the_mean_potentials_aligned": {"r²SCAN": {"valence_band_top_eV": 0.0, "conduction_band_bottom_eV": 1.45}, "HSE06": {"valence_band_top_eV": -0.2, "conduction_band_bottom_eV": 1.65}}, "host_static_permittivity_in_r²SCAN_principal_values": [11.8, 11.8, 11.8], "r²SCAN": {"moments_and_shares": "within VASP's atomic spheres", "nearest_atoms_of_the_replaced_atom_Å": {"As": [2.46, 2.46, 2.46, 2.46]}, "by_charge": {"0": {"nearest_atoms_Å": {"As": [2.47, 2.47, 2.48, 2.48]}, "guest_off_its_site_Å": 0.03, "largest_move_of_a_host_atom_Å": 0.03, "the_cell's_moment_μB": 2, "moment_on_the_guest_μB": 1.96, "highest_filled_orbital": {"eV": -0.16, "percent_on_the_guest": 60}, "lowest_empty_orbital": {"eV": 1.34, "percent_on_the_guest": 70}}, "-1": {"nearest_atoms_Å": {"As": [2.5, 2.5, 2.5, 2.51]}, "guest_off_its_site_Å": 0.11, "largest_move_of_a_host_atom_Å": 0.13, "the_cell's_moment_μB": 3, "moment_on_the_guest_μB": 2.4, "highest_filled_orbital": {"eV": 1.18, "percent_on_the_guest": 72}, "lowest_empty_orbital": {"eV": 1.92, "percent_on_the_guest": 68}}}}, "HSE06": {"moments_and_shares": "Hirshfeld's and Voronoi's, in our DFT code", "nearest_atoms_of_the_replaced_atom_Å": {"As": [2.46, 2.46, 2.46, 2.46]}, "by_charge": {"0": {"no_atom_moved_in_this_functional": true, "nearest_atoms_Å": {"As": [2.47, 2.47, 2.48, 2.48]}, "guest_off_its_site_Å": 0.03, "largest_move_of_a_host_atom_Å": 0.03, "the_cell's_moment_μB": 2, "moment_on_the_guest_μB": 2.05, "highest_filled_orbital": {"eV": -0.25, "percent_on_the_guest": 3}, "lowest_empty_orbital": {"eV": 1.85, "percent_on_the_guest": 46}}, "-1": {"nearest_atoms_Å": {"As": [2.51, 2.51, 2.52, 2.53]}, "guest_off_its_site_Å": 0.13, "largest_move_of_a_host_atom_Å": 0.17, "the_cell's_moment_μB": 3, "moment_on_the_guest_μB": 2.62, "highest_filled_orbital": {"eV": 0.76, "percent_on_the_guest": 48}, "lowest_empty_orbital": {"eV": 2.47, "percent_on_the_guest": 5}}}}, "DD-RSH-CAM": {"moments_and_shares": "Hirshfeld's and Voronoi's, in our DFT code", "nearest_atoms_of_the_replaced_atom_Å": {"As": [2.46, 2.46, 2.47, 2.47]}, "by_charge": {"0": {"nearest_atoms_Å": {"As": [2.48, 2.48, 2.49, 2.49]}, "guest_off_its_site_Å": 0.02, "largest_move_of_a_host_atom_Å": 0.04, "the_cell's_moment_μB": 2, "moment_on_the_guest_μB": 2.08, "highest_filled_orbital": {"eV": -0.24, "percent_on_the_guest": 2}, "lowest_empty_orbital": {"eV": 2.04, "percent_on_the_guest": 42}}, "-1": {"nearest_atoms_Å": {"As": [2.54, 2.54, 2.54, 2.56]}, "guest_off_its_site_Å": 0.15, "largest_move_of_a_host_atom_Å": 0.21, "the_cell's_moment_μB": 3, "moment_on_the_guest_μB": 2.7, "highest_filled_orbital": {"eV": 0.38, "percent_on_the_guest": 34}, "lowest_empty_orbital": {"eV": 2.56, "percent_on_the_guest": 3}}}}}, "structure": {"host": {"relaxed_in": "r²SCAN", "relaxed_by": "our DFT code", "cell": {"a": 4.014, "c": 5.669}, "sites": [["Ga", "1a", 0, 0, 0], ["Al", "1c", 0.5, 0.5, 0.5], ["As", "2g", 0, 0.5, 0.2507]], "starting_structure": "an ordered model of a disordered alloy, made by putting other elements into a structure from the Materials Project or the Crystallography Open Database and relaxing it with the learned potential PET-OMat"}, "defect_in_r²SCAN": {"supercell_vectors_Å": [[-4.014, -8.028, -5.669], [4.014, -8.028, 5.669], [-8.028, 4.014, 5.669]], "the_16_nearest_atoms_from_the_guest_by_charge_Å": {"0": [["As", 0.0, 2.03, 1.41], ["As", 0.0, -2.04, 1.41], ["As", -2.01, 0.0, -1.45], ["As", 2.01, 0.0, -1.45], ["Al", 2.01, 2.02, 2.81], ["Al", 2.01, -2.02, 2.81], ["Al", -2.01, 2.02, 2.82], ["Al", -2.01, -2.02, 2.82], ["Ga", 4.02, 0.0, -0.02], ["Ga", -4.02, 0.0, -0.03], ["Ga", 0.01, 4.03, -0.04], ["Ga", 0.01, -4.03, -0.04], ["Al", -2.01, 2.01, -2.87], ["Al", -2.01, -2.01, -2.87], ["Al", 2.01, -2.01, -2.87], ["Al", 2.02, 2.0, -2.87]], "-1": [["As", -0.14, 2.02, 1.47], ["As", -0.14, -2.02, 1.47], ["As", 1.97, -0.01, -1.55], ["As", -2.07, -0.01, -1.42], ["Ga", 3.89, 0.01, -0.01], ["Al", 1.87, -2.03, 2.84], ["Al", 1.87, 2.04, 2.84], ["Ga", -0.11, 3.98, 0.01], ["Ga", -0.11, -3.99, 0.02], ["Al", 1.92, 2.0, -2.89], ["Al", 1.92, -2.02, -2.89], ["Al", -2.12, 1.97, -2.84], ["Al", -2.12, -1.99, -2.84], ["Ga", -4.09, -0.02, -0.05], ["Al", -2.12, 2.03, 2.85], ["Al", -2.12, -2.03, 2.86]]}}}, "notes": {"on all the methods": ["Charges from +2 to −4 were calculated, in a supercell of 48 atoms whose images lie 10.6 Å apart. There, at one mean-value k-point, away from Γ, VASP relaxed 53 defect structures with PBEsol, and then, with r²SCAN, the best at each charge that the defect held. A relaxation stops, often at its first step in the second functional, once it is predicted to gain under 4 meV more in the first or 8 meV in the second (16 after its first step), and that gain is counted. One that runs out of steps may have up to 50 meV left. The size correction (after Kumagai and Oba) uses a static permittivity of 11.8. Of the structures in PBEsol, 16 began from random distortions, at charges of +2, +1, 0 and −1. Where PBEsol left other forms near the best there, the lowest few were relaxed in r²SCAN too. That stage found no clearly lower state that is counted.", "Only the nearest neighbours are listed, so longer bonds may be left out.", "Every value leaves out spin–orbit coupling, which in r²SCAN narrows the host's gap by 0.10 eV (7%).", "The host was relaxed with its symmetry kept. On a coarser k-mesh that both codes took, VASP's gap with the supercell's PAW files differs from our DFT code's in HSE06 by −0.003 eV (−0.2%), and in DD-RSH-CAM by −0.003 eV (−0.2%).", "DD-RSH-CAM's share of exact exchange comes from the electronic permittivity in r²SCAN, and wasn't made self-consistent. Fitted to the screening in the random-phase approximation on r²SCAN's bands, its inverse range is 1.20 Å⁻¹.", "The search can still miss a lower structure. In 91 settled defects of a random sample, twelve further random starting structures at each charge that they held lowered the least energy at some Fermi level by over 0.1 eV in 11, in r²SCAN's first supercell. The median of those falls was 0.4 eV (17% of the gap), and the largest 1.9 eV. Counting unstable charges too, 27 of 424 states fell by over 0.1 eV. This record's values include no such further random structures.", "To scale any error here, 0.1 eV is 5.4% of this crystal's gap in HSE06. The tests and other runs of ours that the methods' notes cite mostly used earlier builds of the programs."], "on r²SCAN": ["Aligned by the mean electrostatic potential, HSE06's valence-band top lies 0.20 eV below r²SCAN's, and its conduction-band bottom 0.19 eV above r²SCAN's, whose gap is 1.45 eV with the supercell's settings. Unless it is said below, a deep level stays put while those edges move, so its depth changes by that edge's shift.", "With r²SCAN, VASP also relaxed the states that are stable or nearly so in a larger supercell, of 96 atoms whose images lie 13.9 Å apart, and corrected them likewise. That changed their energies by +0.10 eV at +1, +0.08 eV at 0 and +0.08 eV at −1. In that cell they and the perfect crystal were last relaxed with four k-points in place of one, which by itself changed their energies by up to 0.07 eV. The results include those changes, while the structures and the relaxation that follows a capture are the first cell's. Any other charge takes the change of the nearest one that was repeated.", "No positive state was found to be stable in the gap (though the crossing (+1/0) lies only 0.05 eV inside the valence band).", "At a charge of 0, with two unpaired electrons and 88% of the atoms' spin on one V, it has 4 As at 2.48 Å, where Ga had 4 As at 2.46 Å. At a charge of −1, with three unpaired electrons and 90% of the atoms' spin on one V, it has 4 As at 2.50 Å, where Ga had 4 As at 2.46 Å.", "These energies put the crystal 4 meV per atom above its competing phases of other formulas, which is within the functional's error, so it is taken as level with them, which narrows the chemical potentials' range or fixes them.", "Of that relaxation, 0.03 eV is the correction for the cell's size, mostly for the ions' polarisation beyond it. The motion and its forces are only those within the cell. By the forces that set off that motion, the phonons' mean energy is 27 meV, and so the Huang–Rhys factor is 5.1. That makes the band 0.14 eV wide at half its height in the cold, and 0.21 eV at 300 K. The two states' parabolas cross 3.8 eV up, which is the classical barrier to capture without light. Any error in HSE06's gap passes into these energies. Stiff modes rule the phonons' mean energy, so the Huang–Rhys factor is a lower bound. This isn't the light of a transition within V's own d or f shells, which wasn't calculated. In our tests of an earlier version of this method in GaN, emission peaks were 0.15 to 0.9 eV too low, or 4 to 26% of its gap.", "Where V has a partly filled d or f shell, its levels are less sure, since r²SCAN misplaces such a shell.", "With the Fermi level at the valence-band top, the formation energy is 8.10 eV at a charge of −3. By these runs that charge is never stable, and in a larger cell the defect may not keep it.", "No formation energy is given at a charge of −4, where the spin that lay lowest in PBEsol had some of its charge in a band, so that the one that was kept may be an excited state.", "The chemical potentials rest on energies at 0 K in r²SCAN, by our DFT code, of the elements, the host and any competing phases, each relaxed within its symmetry and searched for lower magnetic states in small cells. Those phases were picked from lists of known and predicted crystals by earlier calculations and learned potentials' estimates, so one may have been missed. Unmeasured cells that seem to be only the host with a little of the guest weren't counted.", "The formation energy depends only on the difference between the two chemical potentials, and other pairs may give the same."], "on HSE06": ["Our DFT code then relaxed the perfect cell and eight of the defect's structures in HSE06, on the same lattice. The perfect cell's atoms hardly moved. The valence-band top and the gap of 1.85 eV are HSE06's by our DFT code for the crystal's own cell, whose atoms were relaxed likewise, but on a k-mesh and with its symmetry kept. That hardly changed the gap.", "At each structure's end our DFT code searched for a lower electronic state, with the net spin free. The atoms were held in that search, so it can miss a state that is lower only once they have moved. At a charge of +2 it found a state 0.05 eV lower, with a net moment of 2.0 μB, which isn't counted, since a carrier is in a band or a wide orbital there, which gains too much by exchange with itself in so small a cell.", "With r²SCAN, VASP also relaxed the states that are stable or nearly so in a larger supercell, of 96 atoms whose images lie 13.9 Å apart, and corrected them likewise. That changed their energies by +0.10 eV at +1, +0.08 eV at 0 and +0.08 eV at −1. In that cell they and the perfect crystal were last relaxed with four k-points in place of one, which by itself changed their energies by up to 0.07 eV. HSE06 wasn't run in that cell, and its energies at those charges are given the same changes. Any other charge takes the change of the nearest one that was repeated.", "As the Fermi level rises through the gap, the defect's charge goes from 0 to −1. (0/−1) lies 1.42 eV above the valence-band top and 0.42 eV below the conduction-band bottom. No positive state was found to be stable in the gap (though the crossing (+1/0) lies only 0.37 eV inside the valence band).", "At a charge of 0, with two unpaired electrons and 94% of the atoms' spin on one V, it has 4 As at 2.48 Å, where Ga had 4 As at 2.46 Å. At a charge of −1, with three unpaired electrons and 87% of the atoms' spin on one V, it has 4 As at 2.52 Å, where Ga had 4 As at 2.46 Å.", "In HSE06 some of the charge is in a band at a charge of −3 and −4, so those are left out.", "The defect's own relaxation in HSE06 gained 0.01 eV at +2, 0.00 eV at +1, 0.00 eV at 0, 0.01 eV at −1 and 0.01 eV at −2.", "At a charge of −1 the defect can capture a hole from the valence-band top, which frees 1.42 eV. The atoms then move, by 2.5 amu^½ Å in mass-weighted distance, and give 0.18 eV to phonons, so the emission peaks at 1.24 eV. Of that relaxation, 0.03 eV is the correction for the cell's size, mostly for the ions' polarisation beyond it. The motion and its forces are only those within the cell. By the forces that set off that motion, the phonons' mean energy is 29 meV, and so the Huang–Rhys factor is 6.4. That makes the band 0.17 eV wide at half its height in the cold, and 0.24 eV at 300 K. The two states' parabolas cross 2.1 eV up, which is the classical barrier to capture without light. Any error in HSE06's gap passes into these energies. Stiff modes rule the phonons' mean energy, so the Huang–Rhys factor is a lower bound. This isn't the light of a transition within V's own d or f shells, which wasn't calculated. This hybrid's light, as it's calculated here, wasn't checked against measurement.", "Where V has a partly filled d or f shell, its levels are less sure, since its starting structures and spins come from semilocal functionals, and a hybrid too can misplace such a shell."], "on DD-RSH-CAM": ["Our DFT code then relaxed the perfect cell and eight of the defect's structures in DD-RSH-CAM, on the same lattice. The perfect cell's atoms moved by up to 0.01 Å, which gained 0.01 eV, and the defect's structures were given the same moves beforehand. The valence-band top and the gap of 2.01 eV are DD-RSH-CAM's by our DFT code for the crystal's own cell, whose atoms were relaxed likewise, but on a k-mesh and with its symmetry kept. That narrowed the gap by 0.01 eV. DD-RSH-CAM's share of exact exchange falls from 100% at short range to 10% at long range, which is the inverse of the crystal's electronic permittivity, and is half way between at 0.4 Å.", "At each structure's end our DFT code searched for a lower electronic state, with the net spin free. The atoms were held in that search, so it can miss a state that is lower only once they have moved. At a charge of +2 it found a state 0.48 eV lower, with a net moment of 2.0 μB, which isn't counted, since a carrier is in a band or a wide orbital there, which gains too much by exchange with itself in so small a cell. At a charge of +1 it found a state 0.35 eV lower, with a net moment of 3.0 μB, which isn't counted, since a carrier is in a band or a wide orbital there, which gains too much by exchange with itself in so small a cell.", "With r²SCAN, VASP also relaxed the states that are stable or nearly so in a larger supercell, of 96 atoms whose images lie 13.9 Å apart, and corrected them likewise. That changed their energies by +0.10 eV at +1, +0.08 eV at 0 and +0.08 eV at −1. In that cell they and the perfect crystal were last relaxed with four k-points in place of one, which by itself changed their energies by up to 0.07 eV. DD-RSH-CAM wasn't run in that cell, and its energies at those charges are given the same changes. Any other charge takes the change of the nearest one that was repeated.", "As the Fermi level rises through the gap, the defect's charge goes from 0 to −1. (0/−1) lies 1.30 eV above the valence-band top and 0.71 eV below the conduction-band bottom. No positive state was found to be stable in the gap.", "That puts (0/−1) 0.27 eV below HSE06's conduction-band bottom.", "At a charge of 0, with two unpaired electrons and 94% of the atoms' spin on one V, it has 4 As at 2.49 Å, where Ga had 4 As at 2.46 Å. At a charge of −1, with three unpaired electrons and 90% of the atoms' spin on one V, it has 4 As at 2.54 Å, where Ga had 4 As at 2.46 Å.", "In DD-RSH-CAM some of the charge is in a band at a charge of −3 and −4, so those are left out.", "The defect's own relaxation in DD-RSH-CAM gained 0.02 eV at +2, 0.02 eV at +1, 0.00 eV at 0, 0.04 eV at −1 and 0.08 eV at −2.", "At a charge of −1 the defect can capture a hole from the valence-band top, which frees 1.30 eV. The atoms then move, by 2.6 amu^½ Å in mass-weighted distance, and give 0.23 eV to phonons, so the emission peaks at 1.08 eV. Of that relaxation, 0.04 eV is the correction for the cell's size, mostly for the ions' polarisation beyond it. The motion and its forces are only those within the cell. By the forces that set off that motion, the phonons' mean energy is 28 meV, and so the Huang–Rhys factor is 8.2. That makes the band 0.19 eV wide at half its height in the cold, and 0.27 eV at 300 K. The two states' parabolas cross 1.3 eV up, which is the classical barrier to capture without light. Any error in DD-RSH-CAM's gap passes into these energies. Stiff modes rule the phonons' mean energy, so the Huang–Rhys factor is a lower bound. This isn't the light of a transition within V's own d or f shells, which wasn't calculated. This hybrid's light, as it's calculated here, wasn't checked against measurement.", "Where V has a partly filled d or f shell, its levels are less sure, since its starting structures and spins come from semilocal functionals, and a hybrid too can misplace such a shell."]}, "run_times": ["HSE06 single point, with a search for lower states, in our DFT code, 2 runs (48 atoms): 235 to 264 s each on 8 vCPUs (Intel Xeon).", "HSE06 relaxation, with a search for lower states, in our DFT code, 9 runs (48 atoms): 103 to 2,772 s each on 8 vCPUs (AMD EPYC, Intel Xeon).", "HSE06 band edges of the host in our DFT code, 2 runs (4 atoms): 6 to 10 s each on 16 vCPUs (AMD EPYC, Intel Xeon).", "HSE06 relaxation of the host's own cell in our DFT code (4 atoms): 9 s on 8 vCPUs (AMD EPYC).", "DD-RSH-CAM single point, with a search for lower states, in our DFT code, 2 runs (48 atoms): 261 to 752 s each on 8 vCPUs (AMD EPYC, Intel Xeon).", "DD-RSH-CAM relaxation, with a search for lower states, in our DFT code, 9 runs (48 atoms): 252 to 3,302 s each on 8 vCPUs (AMD EPYC, Intel Xeon).", "DD-RSH-CAM band edges of the host in our DFT code, 2 runs (4 atoms): 14 to 33 s each on 16 vCPUs (AMD EPYC, Intel Xeon).", "DD-RSH-CAM relaxation of the host's own cell in our DFT code (4 atoms): 11 s on 8 vCPUs (AMD EPYC).", "HSE06 single point of a reference in our DFT code, 2 runs (1 to 4 atoms): 14 to 24 s each on 8 vCPUs (AMD EPYC).", "r²SCAN single point, with a search for lower states, in our DFT code, 3 runs (48 atoms): 27 to 104 s each on 8 vCPUs (AMD EPYC).", "r²SCAN single point of a reference in our DFT code, 2 runs (1 to 4 atoms): 3 to 4 s each on 8 vCPUs (AMD EPYC)."]}